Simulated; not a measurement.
{"formula": "Y3Sb", "space_group": "P4_2/n", "property": "Bader charges", "method": {"name": "r²SCAN+rVV10, with Bader's analysis of the density", "program": "our DFT code", "known_error": "In our tests on over 100 crystals, our DFT code's and VASP's mean charges of an element differed by 0.01 e in the median, and by about 0.3 e at most, in perchlorates, where our DFT code's match a calculation with all the electrons."}, "notes": ["Sites are numbered by element in the order of the structure's list, and are given only where an element's atoms differ by 0.05 e or more.", "A Bader charge is not an oxidation state: in a salt it's usually smaller, and in an alloy it also counts how the atoms share the space.", "Our own script averages the atoms' charges, and gives any maximum of the density on a bond between two like atoms of a non-metal or metalloid to those atoms.", "Electrons between the atoms, as in an electride, count as an atom's unless the density has a maximum there.", "The values leave out spin–orbit coupling."], "caution": "The crystal's structure or ground state is in some doubt; see the notes after the results.", "structure": {"origin_choice": 2, "cell": {"a": 12.384, "c": 6.192}, "sites": [["Y", "8g", 0.0368, 0.5777, 0.23], ["Y", "8g", 0.1074, 0.2176, 0.0367], ["Y", "8g", 0.1404, 0.6674, 0.7139], ["Sb", "8g", 0.05, 0.2063, 0.5425]], "relaxed_in": "r²SCAN+rVV10", "starting_structure": "a calculated one from the Materials Project"}, "values": {"mean_charges_e": {"Y": 0.78, "Sb": -2.32}, "charges_of_unlike_sites_e": {"Y1": 0.55, "Y2": 1.1, "Y3": 0.7}, "mean_basin_volumes_Å3": {"Y": 25.5, "Sb": 42.0}, "electrons_outside_the_atoms_per_formula_unit": 0.03}, "ground_state": {"method": "r²SCAN+rVV10", "program": "our DFT code", "energy_above_hull_meV_per_atom": 11, "magnetic_order": "antiferromagnetic", "kind_of_order_is_decided_in_this_method": false}, "notes_on_the_results": {"notes": ["The density has maxima away from the nuclei, whose 0.03 electrons per formula unit belong to no atom.", "The remaining notes are on the crystal's structure and ground state.", "The magnetic order is undecided, since the lowest states are too close to rank with confidence. DFT often gives a metal weak moments that the real one lacks, so this one's may not be real.", "In its magnetic order, a distortion shifts atoms by up to 0.02 Å, which is averaged out in the structure that is given."]}, "run_times": {"this_property": ["Our DFT code, r²SCAN+rVV10 single point with Bader charges, with its SCF unconverged (64 atoms, 48 k-points, spin-polarised): 58 min on 16 vCPUs (AMD EPYC).", "Our DFT code, r²SCAN+rVV10 single point with Bader charges (64 atoms, 48 k-points, spin-polarised): 71 min on 32 vCPUs (Intel Xeon).", "Together these used 53 vCPU-hours."]}}